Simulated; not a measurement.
{"formula": "Li2PdO2", "space_group": "Immm", "property": "point defect", "of": {"defect": "Li vacancy"}, "method": {"name": "HSE06 supercell at one k-point, with the atoms held where r²SCAN left them after a search in PBEsol, and corrected for its size", "program": "VASP 6.6.1, with our DFT code for the band gap and the permittivities, and pydefect 0.10.1 for the correction", "known_error": "This sort of defect wasn't checked systematically, but donors' levels deeper than 0.1 eV were 0.3 eV from measured ones on average, and anion vacancies' 0.5 eV; it binds localised holes less deeply than our study in r²SCAN, by up to 2 eV in the widest gaps."}, "notes": ["Charges from +1 to −1 were calculated, in a supercell of 80 atoms whose images lie 9.6 Å apart. There, at one mean-value k-point, away from Γ, VASP relaxed eight defect structures with PBEsol, and then, with r²SCAN, the best at each charge that the defect held. A relaxation stops, often at its first step in the second functional, once it is predicted to gain under 4 meV more in the first or 8 meV in the second, and that gain is counted. One that runs out of steps may have up to 50 meV left. The size correction (after Kumagai and Oba) uses a static permittivity of 5.7 to 14.4 by axis.", "In such a compound of Pd, HSE06's gap may be too wide as well as too narrow, and the levels' depths err with it.", "The remaining notes are on the crystal's structure and ground state.", "In our tests on compounds of Rh, Ir, Pd, Pt or Au with oxygen or a halogen, the gap in r²SCAN was typically 30 to 50% narrower than HSE06's, which may itself be too wide."], "structure": {"cell": {"a": 2.991, "b": 3.743, "c": 9.203}, "sites": [["Li", "4i", 0, 0, 0.2992], ["Pd", "2a", 0, 0, 0], ["O", "4j", 0.5, 0, 0.1509]], "relaxed_in": "r²SCAN", "starting_structure": "a measured one from the Crystallography Open Database"}, "values": {"host_band_gap_eV": 3.2, "stable_charges": [0, -1], "further_charges_may_be_stable": true, "transition_levels": [{"charges": "0/-1", "above_valence_band_eV": 0.6, "below_conduction_band_eV": 2.6}]}, "ground_state": {"method": "r²SCAN", "program": "our DFT code", "energy_above_hull_meV_per_atom": 0, "magnetic_order": "none"}, "notes_on_the_results": {"notes": ["VASP then ran HSE06 on two of the defect's structures and on the perfect cell, with the atoms held. Those are the states that were stable in r²SCAN or might become so, and the hybrid hasn't tested any other charge. The valence-band top is the perfect cell's highest level, moved by r²SCAN's step from its k-point to the true top, and the gap of 3.2 eV is HSE06's by our DFT code.", "As the Fermi level rises through the gap, the defect's charge goes from 0 to −1. (0/−1) lies 0.60 eV above the valence-band top and 2.60 eV below the conduction-band bottom. No positive state was found to be stable in the gap (but no starting structure put a second hole into the first one's distortion).", "Counting from the valence-band top, the study from r²SCAN's energies, in the same gap, has (0/−1) at 0.81 eV. That study's energy at a charge of 0 isn't plain r²SCAN's, whose self-interaction tends to spread a carrier. The trapped hole's energy is taken from its orbital, as calculated in the same structure without that carrier.", "At a charge of −1, its 4 nearest O (at first 1.93 to 2.02 Å away) move about 0.1 Å outwards. At a charge of 0, with one unpaired electron and 77% of the atoms' spin on one O and two Pd, its 4 nearest O (at first 1.93 to 2.02 Å away) move about 0.1 Å outwards.", "With self-interaction taken out, the study in r²SCAN traps a hole 0.81 eV from the valence-band top, at a charge of 0. Methods can differ by half an eV or more on such a carrier, even on one structure."]}, "run_times": {"this_property": ["Our DFT code, r²SCAN single point (5 atoms, 200 k-points): 5 s on 4 vCPUs (AMD EPYC).", "Our DFT code, HSE06 single point with band energies (5 atoms, 243 k-points, bands at 6 k-points): 20 s on 16 vCPUs (AMD EPYC).", "Our DFT code, r²SCAN single point with band energies (5 atoms, 384 k-points, bands at 4 k-points): 7 s on 4 vCPUs (AMD EPYC).", "Our DFT code, r²SCAN DFPT Γ-point phonons, permittivity and Born charges with their ground state (5 atoms, 320 k-points, further k-points of its own for the field's response): 16 s on 16 vCPUs (AMD EPYC).", "pydefect, finite-size charge corrections, 16 runs: 2 to 6 s each on 4 vCPUs (AMD EPYC), summing to 54 s.", "Its runs, timed or not, include those on the perfect crystal, and the semilocal search for the defect's structures."]}}